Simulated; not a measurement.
{"material": "A free film of tetragonal (P4₂/nmc) Hf0.5Zr0.5O2 with (001) faces, 4 layers of cations thick, at its crystal's own lattice, with 2 × (H2O taken up) on each face of the cell", "series": ["A free film of tetragonal (P4₂/nmc) Hf0.5Zr0.5O2 with (001) faces, 4 layers of cations thick, at its crystal's own lattice, with both faces ended alike. What changes is the ending.", "A free film of tetragonal (P4₂/nmc) Hf0.5Zr0.5O2 with (001) faces, at its crystal's own lattice, with 2 × (H2O taken up) on each face of the cell. What changes is the thickness.", "A free film of a compound in the phase tetragonal (P4₂/nmc) with (001) faces, 4 layers of cations thick, at its crystal's own lattice, with 2 × (H2O taken up) on each face of the cell. What changes is the compound.", "A free film of Hf0.5Zr0.5O2 with faces that come from the fluorite cube's {100}, 4 layers of cations thick, at its crystal's own lattice, with 2 × (H2O taken up) on each face of the cell. What changes is the phase and its face."], "method": "Plane-wave PAW DFT in VASP 6.6.1, with static nuclei and a 600 eV cutoff, on a neutral periodic film of Zr4Hf4O20H8 with 14 Å of vacuum and a dipole correction. It was cut from the crystal's r²SCAN+rVV10 structure (indexed on a cell of 3.580, 3.580 and 5.181 Å at 90.0°, 90.0° and 90.0°), with a face of 5.063 × 5.063 Å at 90.0°. Hf and Zr fill alternate planes, which cross the film. Energies are on a 2×2 k-mesh that is shifted off Γ. Levels are on a 2×2 one with Γ, which can miss a band's edge, and so are HSE06's energies, as differences from r²SCAN+rVV10's. One-shot HSE06 is HSE06's energy and levels on r²SCAN+rVV10's orbitals, without self-consistency. There is no vibrational energy, substrate or electrode. The learned potential PET-MAD, with an electrostatic term of ours, relaxed 543 arrangements of a face on 1 cut of the crystal, with the inside held, and then 64 whole films. It also relaxed 22 starts made from the forms that like films take at another thickness or strain, in a smaller cell or in a like compound, or from its own with Hf and Zr exchanged. With steps from PET-MAD, r²SCAN+rVV10 relaxed 6 structures, and this is the lowest that keeps the phase. The others ended -0.17, -0.34, -0.59, -0.65 and -0.74 eV from it. One that only DFT keeps may have little or no barrier against leaving its phase. No larger cell was searched, and no other phase unless this film or a like one fell into it. Every atom was free, with no symmetry. The other functionals' values are single points on that structure and on its crystal's. By our own marks, a film keeps its phase if at most a twentieth of its middle layers' bonds break, as few are new, and as vectors they lie within 0.3 Å of the crystal's on average, and keep 40% of the differences between their lengths. A bond that moves by over 1.2 Å counts as broken.", "known_errors": ["r²SCAN+rVV10's adsorption energies of water, with no vibrations, against 10 heats measured on oxides' powders: 39% off on average (our mark is 25%), and 10 are too large in size; the changes between them are 59% off (mark 50%), and 26 of 33 go the right way. This missed our marks.", "r²SCAN+rVV10's adsorption energies of water and ammonia, with no vibrations, against 6 from thermal desorption off single faces of TiO2 and MgO: 24% off on average (our mark is 25%), and 5 are too large in size; the changes between them are 40% off (mark 50%), and 6 of 6 go the right way. This met our marks.", "r²SCAN+rVV10's surface energies with water, against 7 measured on powders: 62% off on average (our mark is 25%), and 0 are too large in size; the changes between them are 92% off (mark 50%), and 13 of 17 go the right way. This missed our marks.", "The crystals' ionisation energies in HSE06, one-shot or self-consistent, against 9 from photoemission on oxides and GaN: 7% off on average (our mark is 10%), and 3 are too large in size; the changes between them are 71% off (mark 50%), and 24 of 27 go the right way. This missed our marks.", "A search with twice the effort, from another seed, found a lower form, by over 0.02 J/m², in 3 of 34 films with an ending or moved ions that keep their phase. The largest gain was 0.09 J/m², or 8% of their mean surface energy.", "The records give the forms so found, but a film with no such start may have missed as much.", "With hydrogen on the faces, the levels depend on which of several nearly tied arrangements is lowest. In 33 of our first 94 watered films with several forms, those within 0.1 eV of each other differed by over 0.5 eV in the vacuum's step, and by up to 1.9 eV, or 30% of an ionisation energy.", "In PBEsol, Quantum ESPRESSO's energies for each area differ from VASP's by 1.1% on average, in 82 of our bare films.", "On average over the 306 of our bare Hf0.5Zr0.5O2 films that had both, one-shot HSE06 differs from self-consistent HSE06 by 0.2% in the energy for each area, +0.05 eV (+0.6%) in the ionisation energy and +0.13 eV (+2.4%) in the gap."], "doubts": ["Some of these results are doubtful; see the notes after them."], "thickness_at_the_crystal's_density_nm": 1.04, "energies": {"about": "The film's energy over that of its crystal and the gases, for the area of its two faces, so it's their mean. The cell takes up 4 H2O, as free molecules at 0 K.", "excess_energy_J_per_m2": {"r²SCAN+rVV10": -0.006, "r²SCAN": -0.021, "PBEsol": -0.131, "LDA": -0.533, "one-shot HSE06": 0.127, "HSE06": 0.119}, "the_compound's_usual_phase": "monoclinic (P2₁/c)", "the_film's_energy_over_that_phase's_crystal_and_the_gases_meV_per_cation": {"r²SCAN+rVV10": 92.3, "r²SCAN": 105.1, "PBEsol": 54.2, "LDA": -128.6, "one-shot HSE06": 176.2, "HSE06": 171.8}, "its_own_crystal's_part_of_that_meV_per_cation": {"r²SCAN+rVV10": 94.5, "r²SCAN": 113.7, "PBEsol": 106.7, "LDA": 84.5, "one-shot HSE06": 125.5, "HSE06": 124.3}, "coverage": "7.80 × (H2O taken up) per nm²", "energy_of_the_change_from_the_bare_film_eV": {"for": "each (H2O taken up)", "r²SCAN+rVV10": -1.35, "r²SCAN": -1.146, "PBEsol": -1.208, "LDA": -1.774, "one-shot HSE06": -0.924, "HSE06": -0.931, "methods_agree_on_the_sign": "yes"}}, "r²SCAN+rVV10_stress": {"about": "The film's stress beyond its crystal's, as the mean of its two faces. It's positive where a face would shrink, and x is along the cell's first axis.", "excess_stress_N_per_m": {"xx": -1.57, "yy": -2.47, "xy": -1.1}}, "levels_eV": {"the_top's_vacuum_over_the_bottom's": {"r²SCAN+rVV10": -0.57, "r²SCAN": -0.57, "PBEsol": -0.54, "LDA": -0.53, "HSE06": -0.6}, "about_the_edges": "Against the vacuum beside each face. The film's own edges are its last filled and first empty levels, wherever in the film they lie. The crystal's edges are those of the bulk, placed by the mean potential at the middle layers' cations, so they leave out surface states and confinement.", "the_film's_own_edges": {"r²SCAN+rVV10": {"top": {"ionisation_energy": 5.16, "electron_affinity": 0.88}, "bottom": {"ionisation_energy": 5.73, "electron_affinity": 1.45}, "gap": 4.28}, "one-shot HSE06": {"top": {"ionisation_energy": 5.94, "electron_affinity": 0.48}, "bottom": {"ionisation_energy": 6.51, "electron_affinity": 1.05}, "gap": 5.45}, "HSE06": {"top": {"ionisation_energy": 5.87, "electron_affinity": 0.67}, "bottom": {"ionisation_energy": 6.46, "electron_affinity": 1.26}, "gap": 5.2}}, "the_crystal's_edges": {"r²SCAN+rVV10": {"top": {"ionisation_energy": 5.46, "electron_affinity": 0.65}, "bottom": {"ionisation_energy": 6.03, "electron_affinity": 1.22}, "gap": 4.81}, "one-shot HSE06": {"top": {"ionisation_energy": 6.17, "electron_affinity": 0.13}, "bottom": {"ionisation_energy": 6.74, "electron_affinity": 0.7}, "gap": 6.03}, "HSE06": {"top": {"ionisation_energy": 6.13, "electron_affinity": 0.19}, "bottom": {"ionisation_energy": 6.72, "electron_affinity": 0.78}, "gap": 5.94}}, "change_in_the_crystal's_ionisation_energy_from_the_bare_film_as_the_faces'_mean": {"r²SCAN+rVV10": -2.34, "one-shot HSE06": -2.35, "HSE06": -2.38, "methods_agree_on_the_sign": "yes"}}, "r²SCAN+rVV10_structure": {"about": "Coordinations are Hoppe's effective ones, with their weighted bond lengths. An anion's charge is Bader's, with its hydrogens'. A face's anions are those down to 1.2 Å under its outer layer of cations.", "space_group_within_0.05_A": "P1", "its_cut_leaves_two_like_faces": true, "the_crystal": {"coordination": 6.7, "bond_A": 2.15, "bader_charge_e": 2.68, "anions": ["8 O on 4 cations at 2.22 Å, -1.34 e"]}, "layers_of_cations_from_the_top": {"coordination": [7.3, 7.2, 6.6, 7.8], "bond_A": [2.178, 2.164, 2.138, 2.188], "bader_charge_e": [2.68, 2.68, 2.67, 2.71]}, "spacings_between_them_A": [2.552, 2.542, 2.546], "their_changes_from_the_crystal's_percent": [-1.5, -1.9, -1.7], "each_face's_anions_and_any_foreign_ones_inside": {"top": ["1 O on 2 cations at 2.05 Å, -1.28 e", "2 O on 4 cations at 2.21 Å, -1.33 e", "2 OH on 2 cations at 2.25 Å, -0.70 e", "1 OH2 on 2 cations at 2.38 Å, -0.00 e"], "bottom": ["2 O on 4 cations at 2.21 Å, -1.33 e", "4 OH on 2 cations at 2.20 Å, -0.68 e"]}, "cell_A": [[5.063, 0.0, 0.0], [0.0, 5.063, 0.0], [0.0, 0.0, 26.0]], "fractional_positions": {"H": "0.2293 0.2431 0.7311; 0.7433 0.7325 0.7258; 0.0152 0.4656 0.7054; 0.5317 0.0238 0.6855; 0.4691 0.4468 0.3011; 0.9734 0.0462 0.2967; 0.7555 0.7282 0.2735; 0.2519 0.7505 0.2689", "O": "0.1617 0.3151 0.6995; 0.8263 0.6574 0.6959; 0.6740 0.1635 0.6849; 0.3161 0.8105 0.6831; 0.2631 0.2229 0.6032; 0.7381 0.7725 0.6007; 0.7623 0.2731 0.5906; 0.2383 0.7247 0.5893; 0.2600 0.2868 0.5029; 0.7384 0.7230 0.5014; 0.7528 0.2218 0.4939; 0.2456 0.7874 0.4924; 0.2261 0.2221 0.4023; 0.7815 0.7752 0.4004; 0.7226 0.2848 0.3967; 0.2847 0.7162 0.3936; 0.3276 0.3168 0.3083; 0.8345 0.1729 0.3069; 0.6829 0.6731 0.3059; 0.1783 0.8109 0.3008", "Hf": "0.0077 0.9832 0.6450; 0.9922 0.5005 0.5449; 0.9944 0.0017 0.4486; 0.0072 0.4897 0.3505", "Zr": "0.4976 0.5069 0.6438; 0.4983 0.0057 0.5477; 0.4966 0.5040 0.4484; 0.5069 0.0045 0.3507"}}, "notes_on_the_results": {"doubts": ["Any faces with which it leaves its phase are passed over, so its faces needn't be those that it has at other thicknesses.", "It may be partway to the cubic P-43m phase, whose crystal, turned and evenly strained, fits its middle better than its own does: the atoms are a root-mean-square 0.11 Å off, against 0.15.", "The bare film that its change counts from is only metastable, 0.06 J/m² over one that has left the phase, in r²SCAN+rVV10.", "No barrier towards the lower film was calculated, so this one may only rest on a shoulder on the way there."]}, "run_times": ["a crystal's r²SCAN+rVV10 relaxation in VASP, with steps from PET-MAD, 6 runs (12 to 24 atoms): 246 to 776 s each on 16 vCPUs (AMD EPYC, Intel Xeon).", "a search of the faces with the learned potential PET-MAD, 5 runs (24 to 36 atoms): 130 to 413 s each on 16 vCPUs (AMD EPYC, Intel Xeon).", "a film's r²SCAN+rVV10 relaxation in VASP, with steps from PET-MAD, 8 runs (24 to 36 atoms): 211 to 1,111 s each on 16 vCPUs (AMD EPYC, Intel Xeon).", "relaxations with the learned potential PET-MAD, 8 runs (24 to 36 atoms): 39 to 95 s each on 8 vCPUs (AMD EPYC, Intel Xeon).", "a film's single points in VASP, in r²SCAN+rVV10, r²SCAN, PBEsol and the LDA, with Bader's charges by critic2, 2 runs (24 to 36 atoms): 336 to 372 s each on 16 vCPUs (AMD EPYC).", "a film's one-shot HSE06 single point in VASP, after one in r²SCAN+rVV10, 2 runs (24 to 36 atoms): 180 to 259 s each on 16 vCPUs (AMD EPYC, Intel Xeon).", "a film's HSE06 single point in VASP, after one in r²SCAN+rVV10, 2 runs (24 to 36 atoms): 1,177 to 1,975 s each on 16 vCPUs (AMD EPYC, Intel Xeon).", "a crystal's single points in VASP, in r²SCAN+rVV10, r²SCAN, PBEsol and the LDA, with Bader's charges by critic2 (12 atoms): 248 s on 8 vCPUs (AMD EPYC).", "a crystal's one-shot HSE06 single point in VASP, after one in r²SCAN+rVV10, 3 runs (12 atoms): 81 to 210 s each on 8 vCPUs (AMD EPYC, Intel Xeon).", "a crystal's HSE06 single point in VASP, after one in r²SCAN+rVV10 (12 atoms): 675 s on 16 vCPUs (Intel Xeon).", "a crystal's single points in VASP, in r²SCAN+rVV10, r²SCAN, PBEsol and the LDA, with Bader's charges by critic2, 2 runs (12 atoms): 173 to 322 s each on 16 vCPUs (AMD EPYC).", "a crystal's HSE06 single point in VASP, after one in r²SCAN+rVV10, 2 runs (12 atoms): 929 to 1,225 s each on 32 vCPUs (AMD EPYC).", "a molecule's r²SCAN+rVV10 relaxation in VASP, and its single points in the other functionals (3 atoms): 457 s on 16 vCPUs (AMD EPYC)."]}